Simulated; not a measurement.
{"formula": "Rb3NaCe2S6", "space_group": "C2/m", "property": "band gap", "method": {"name": "HSE06, without phonons or spin–orbit coupling, but for the values that name the coupling", "program": "dft", "known_error": "In our three tests on gaps that end in an empty f level, HSE06 without spin–orbit coupling lay 0 to 1.1 eV above the measured optical gap."}, "notes": ["Coordinates of k are in the reciprocal axes of the conventional cell.", "The remaining notes are on the crystal's structure and ground state.", "r²SCAN leaves the 4f electron of trivalent Ce at the Fermi level, which can make an insulator a metal. A partly filled 4f shell has several states in r²SCAN, and a calculation can end in one that is up to 0.1 eV per atom above the lowest."], "caution": "The crystal's structure or ground state is in some doubt; see the notes after the results.", "values": {"band_gap_eV": 2.47, "gap_type": "indirect", "valence_top_at": "zone-boundary point k = (0.5, 0.5, 0)", "conduction_bottom_at": "Γ", "least_direct_gap_eV": 2.54, "least_direct_gap_at": "Γ", "band_gap_with_spin_orbit_eV": 2.39}, "structure": {"cell": {"a": 7.185, "b": 12.437, "c": 7.908, "beta": 107.41}, "sites": [["Rb", "2a", 0, 0, 0], ["Rb", "4g", 0, 0.3439, 0], ["Na", "2d", 0, 0.5, 0.5], ["Ce", "4h", 0, 0.1674, 0.5], ["S", "4i", 0.2081, 0, 0.6915], ["S", "8j", 0.245, 0.3207, 0.6976]], "relaxed_in": "r²SCAN+rVV10", "starting_structure": "a calculated one from the Alexandria database"}, "ground_state": {"method": "r²SCAN+rVV10", "program": "dft", "energy_above_hull_meV_per_atom": 0, "band_gap_eV": 1.53, "magnetic_order": "none"}, "notes_on_the_results": {"notes": ["The gap with spin–orbit coupling is HSE06's, less the 0.08 eV that the coupling takes from the gap in r²SCAN on this structure.", "The remaining notes are on the crystal's structure and ground state.", "Its Ce comes out tetravalent, with no moment, which is doubtful in a compound without N, O, F or Cl: in our tests Ce was trivalent in all 30 such compounds that had a gap and a measured structure, though most of their formulas ask for that. So the real crystal, if it exists, may have moments on Ce, and then a narrower gap or none, whatever the method's usual error."]}, "run_times": {"this_property": ["HSE06 single point with band energies (12 atoms, 30 k-points, bands at 5 k-points): 3.1 min on 16 vCPUs (Intel Xeon).", "r²SCAN single point, 2 runs (12 atoms): 13 s (30 k-points) and 22 s (135 k-points) on 4 vCPUs (Intel Xeon).", "r²SCAN single point with band energies, 2 runs (12 atoms, 30 k-points): 10 s (bands at 70 k-points) and 16 s (bands at 54 k-points) on 16 vCPUs (Intel Xeon).", "r²SCAN single point with band energies (12 atoms, 30 k-points, bands at 11 k-points): 18 s on 4 vCPUs (Intel Xeon).", "r²SCAN+SOC single point with band energies (12 atoms, 30 k-points, with a search for the band edges over many further k-points): 26 s on 16 vCPUs (Intel Xeon).", "Together these used 67 vCPU-minutes.", "Of these, the runs added for a study of the band edges with spin–orbit coupling (methods run: r²SCAN, r²SCAN+SOC) used 17 vCPU-minutes.", "A calculation may also rest on runs that weren't added for it."]}}